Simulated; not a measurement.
{"formula": "CaY2H8", "space_group": "Immm", "property": "band gap", "method": {"name": "HSE06, without phonons or spin–orbit coupling, but for the values that name the coupling", "program": "dft", "known_error": "In our tests on 150 semiconductors to which it gave 1 to 4 eV, HSE06 missed the measured gap by 0.3 eV on average, and was up to about 1 eV too narrow in ionic ones."}, "notes": ["HSE06's band edges were sought on its k-mesh, at points where the ground state's bands lie at or near their edges, and where its own levels pointed to a narrower gap. So a place that symmetry doesn't fix is usually taken from those bands, and is only rough.", "Coordinates of k are in the reciprocal axes of the conventional cell."], "structure": {"cell": {"a": 3.682, "b": 5.21, "c": 11.048}, "sites": [["Ca", "2a", 0, 0, 0], ["Y", "4i", 0, 0, 0.3229], ["H", "4h", 0, 0.2177, 0.5], ["H", "4j", 0.5, 0, 0.1774], ["H", "8l", 0, 0.2739, 0.1563]], "relaxed_in": "r²SCAN", "starting_structure": "a calculated one from the Alexandria database"}, "values": {"band_gap_eV": 1.31, "gap_type": "indirect", "valence_top_at": "near k = (0, 0.3, 1)", "conduction_bottom_at": "near k = (0.4, 0, 1)", "least_direct_gap_eV": 2.36, "least_direct_gap_at": "near k = (0, 0.32, 1)", "band_gap_with_spin_orbit_eV": 1.31}, "ground_state": {"method": "r²SCAN", "program": "dft", "energy_above_hull_meV_per_atom": 20, "band_gap_eV": 0.98, "magnetic_order": "none"}, "notes_on_the_results": {"notes": ["Spin–orbit coupling doesn't change the gap in r²SCAN on this structure, and so is taken not to change HSE06's."]}, "run_times": {"this_property": ["HSE06 single point with band energies (11 atoms, 135 k-points, bands at 6 k-points): 14 s on 16 vCPUs (Intel Xeon).", "r²SCAN+SOC single point with band energies (11 atoms, 72 k-points, with a search for the band edges over many further k-points): 12 s on 16 vCPUs (Intel Xeon).", "Together these used 6.9 vCPU-minutes.", "Of these, the runs added for a study of the band edges with spin–orbit coupling (methods run: r²SCAN+SOC) used 3.2 vCPU-minutes.", "A calculation may also rest on runs that weren't added for it."]}}